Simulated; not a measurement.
{"formula": "Y2Cr3O12", "space_group": "Pba2", "property": "electric field gradients and quadrupole couplings", "method": {"name": "r²SCAN", "program": "dft", "known_error": "In our tests on 74 crystals, 83 quadrupole couplings of various elements lay typically 10% from the measured ones, and within 25% four times in five, though small ones can be far off."}, "notes": ["The gradients are for atoms at rest. Vzz is the tensor's principal value of largest size. A coupling is the size of eQVzz/h, for the isotope's tabulated quadrupole moment Q (Stone, IAEA, INDC(NDS)-0833, 2021). A site's number counts its element's sites in the structure's order.", "The remaining notes are on the crystal's structure and ground state.", "The gap in r²SCAN is typically 20 to 30% too narrow, by our tests."], "caution": "Some of these results are doubtful; see the notes after them.", "structure": {"cell": {"a": 9.98, "b": 10.017, "c": 10.318}, "sites": [["Y", "4c", 0.0103, 0.1923, 0], ["Y", "4c", 0.1924, 0.5066, 0.4723], ["Cr", "4c", 0.0038, 0.7892, 0.3783], ["Cr", "4c", 0.2096, 0.5135, 0.093], ["Cr", "4c", 0.2394, 0.7591, 0.7355], ["O", "4c", 0.0071, 0.3704, 0.4272], ["O", "4c", 0.023, 0.203, 0.2231], ["O", "4c", 0.1085, 0.1218, 0.4528], ["O", "4c", 0.123, 0.8254, 0.8264], ["O", "4c", 0.1194, 0.3959, 0.0289], ["O", "4c", 0.1299, 0.9942, 0.0472], ["O", "4c", 0.1546, 0.8395, 0.412], ["O", "4c", 0.1492, 0.1885, 0.8292], ["O", "4c", 0.1626, 0.6611, 0.045], ["O", "4c", 0.1723, 0.6479, 0.6399], ["O", "4c", 0.1909, 0.3749, 0.6463], ["O", "4c", 0.1991, 0.5088, 0.2498]], "relaxed_in": "r²SCAN", "starting_structure": "a guess, made by putting other elements into another crystal's structure, and relaxing or resizing it with learned potentials"}, "values": {"sites": {"Y1": {"Vzz_1e21_V_per_m2": -5.05, "asymmetry": 0.1}, "Y2": {"Vzz_1e21_V_per_m2": -5.34, "asymmetry": 0.37}, "Cr1": {"Vzz_1e21_V_per_m2": 1.52, "asymmetry": 0.34, "isotope": "53Cr", "quadrupole_coupling_size_MHz": 5.5, "highest_NQR_line_MHz": 2.8}, "Cr2": {"Vzz_1e21_V_per_m2": -1.75, "asymmetry": 0.79, "isotope": "53Cr", "quadrupole_coupling_size_MHz": 6.33, "highest_NQR_line_MHz": 3.48}, "Cr3": {"Vzz_1e21_V_per_m2": -1.25, "asymmetry": 0.08, "isotope": "53Cr", "quadrupole_coupling_size_MHz": 4.54, "highest_NQR_line_MHz": 2.27}, "O1": {"Vzz_1e21_V_per_m2": 4.97, "asymmetry": 0.43, "Vzz_axis": "towards a neighbouring Cr", "isotope": "17O", "quadrupole_coupling_size_MHz": 3.08, "highest_NQR_line_MHz": 0.893}, "O2": {"Vzz_1e21_V_per_m2": 3.59, "asymmetry": 0.48, "Vzz_axis": "towards a neighbouring Cr", "isotope": "17O", "quadrupole_coupling_size_MHz": 2.22, "highest_NQR_line_MHz": 0.64}, "O3": {"Vzz_1e21_V_per_m2": 3.46, "asymmetry": 0.65, "Vzz_axis": "towards a neighbouring Cr", "isotope": "17O", "quadrupole_coupling_size_MHz": 2.14, "highest_NQR_line_MHz": 0.6}, "O4": {"Vzz_1e21_V_per_m2": 3.88, "asymmetry": 0.11, "Vzz_axis": "towards a neighbouring Cr", "isotope": "17O", "quadrupole_coupling_size_MHz": 2.4, "highest_NQR_line_MHz": 0.719}, "O5": {"Vzz_1e21_V_per_m2": 3.48, "asymmetry": 0.57, "Vzz_axis": "towards a neighbouring Cr", "isotope": "17O", "quadrupole_coupling_size_MHz": 2.15, "highest_NQR_line_MHz": 0.611}, "O6": {"Vzz_1e21_V_per_m2": 4.9, "asymmetry": 0.46, "Vzz_axis": "towards a neighbouring Cr", "isotope": "17O", "quadrupole_coupling_size_MHz": 3.03, "highest_NQR_line_MHz": 0.875}, "O7": {"Vzz_1e21_V_per_m2": 3.49, "asymmetry": 0.92, "Vzz_axis": "towards a neighbouring Cr", "isotope": "17O", "quadrupole_coupling_size_MHz": 2.16, "highest_NQR_line_MHz": 0.579}, "O8": {"Vzz_1e21_V_per_m2": 3.85, "asymmetry": 0.1, "Vzz_axis": "towards a neighbouring Cr", "isotope": "17O", "quadrupole_coupling_size_MHz": 2.38, "highest_NQR_line_MHz": 0.713}, "O9": {"Vzz_1e21_V_per_m2": 3.64, "asymmetry": 0.97, "isotope": "17O", "quadrupole_coupling_size_MHz": 2.25, "highest_NQR_line_MHz": 0.598}, "O10": {"Vzz_1e21_V_per_m2": 3.88, "asymmetry": 0.08, "Vzz_axis": "towards a neighbouring Cr", "isotope": "17O", "quadrupole_coupling_size_MHz": 2.4, "highest_NQR_line_MHz": 0.72}, "O11": {"Vzz_1e21_V_per_m2": 3.84, "asymmetry": 0.13, "Vzz_axis": "towards a neighbouring Cr", "isotope": "17O", "quadrupole_coupling_size_MHz": 2.38, "highest_NQR_line_MHz": 0.711}, "O12": {"Vzz_1e21_V_per_m2": 3.52, "asymmetry": 0.46, "Vzz_axis": "along c (towards a neighbouring Cr)", "isotope": "17O", "quadrupole_coupling_size_MHz": 2.18, "highest_NQR_line_MHz": 0.63}}}, "ground_state": {"method": "r²SCAN", "program": "dft", "energy_above_hull_meV_per_atom": 0, "magnetic_order": "none"}, "notes_on_the_results": {"notes": ["By Löwdin's projections, O1's p orbital along the axis of Vzz holds 1.52 electrons, and the two across it 1.66 each on average; O10's p orbital along the axis of Vzz holds 1.50 electrons, and the two across it 1.62 each on average; O6's p orbital along the axis of Vzz holds 1.52 electrons, and the two across it 1.66 each on average. These counts move charge from anions to cations, so they compare only between sites with like neighbours, and to about 0.03 electron. In our tests an imbalance of under 0.2 electron followed the gradient poorly.", "Where the asymmetry is near 1, Vzz's sign and axis say little."]}, "run_times": {"this_property": ["r²SCAN single point with electric field gradients (68 atoms, 36 k-points): 99 s on 16 vCPUs (Intel Xeon).", "r²SCAN single point (68 atoms, 36 k-points): 2.3 min on 16 vCPUs (Intel Xeon).", "Together these used 63 vCPU-minutes."]}}